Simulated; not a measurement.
{"formula": "YPt3Zn2", "space_group": "P6/mmm", "property": "optical response and colour of a metal", "method": {"name": "r²SCAN", "program": "dft", "known_error": "In our tests on 21 metals, its reflectance near 633 nm missed the measured one by 4 percentage points in the median, but by 19 to 28 in copper, TiN and AuAl₂, and in an earlier test by 38 in VN."}, "notes": ["The spectrum is that of independent particles, without local fields or spin–orbit coupling. The free electrons' damping isn't calculated, but taken as 0.1 eV. The transitions between bands are smeared by 0.1 eV, and their lifetimes, which would smooth peaks and dips, are left out.", "A reflectance is a flat surface's at normal incidence, and the colour is that of its mirror reflection in daylight. They and ε are means over polarisations. The film is free-standing and has that mean ε, and the sunlight is AM1.5G. The sphere is far smaller than the wavelength, and a value for a range is a mean over photon energy. The dip is the lowest clear local minimum from 390 to 750 nm, and its place is only rough.", "The lowest plasmon is taken as the first energy at which ε₁ rises through zero with an ε₂ under 2, or under 5 if that zero is sharp. The strongest peak of energy loss can lie far higher. Over 8 eV ε₁ often grazes zero, so the plasmon can be many eV wide, and another zero could have counted. Its energy hasn't been tested against measurement."], "caution": "The crystal's structure or ground state is in some doubt; see the notes after the results.", "values": {"unscreened_plasma_energy_of_free_electrons_eV": 5.0, "least_unscreened_plasma_energy_over_polarisations_eV": 3.73, "polarisation_of_plasmon_and_onset": "along c", "lowest_plasmon_eV": 12.58, "interband_onset_eV": null, "reflectance_percent": {"450 nm": 65, "550 nm": 57, "633 nm": 55, "650 nm": 56}, "permittivity_at_633_nm": {"ε1": -0.51, "ε2": 20}, "dip_in_reflectance": {"wavelength_nm": 630, "reflectance_percent": 55}, "interband_ε2": {"0.5 eV": 75, "0.75 eV": 56, "1 eV": 24, "1.25 eV": 18, "1.5 eV": 15, "2 eV": 20, "3 eV": 7.2, "5 eV": 6.5}, "plasmonic_quality_−ε1/ε2_at_633_nm": 0.03, "colour_CIELAB": {"L*": 80, "a*": 1, "b*": -6, "C*": 6}, "sunlight_absorbed_by_an_opaque_piece_percent": 36, "daylight_through_a_10_nm_film_percent": 22, "width_of_hyperbolic_range_eV": 0.0, "absorption_of_a_small_sphere_in_water_um2_per_um3": {"400 to 700 nm": 19, "700 to 1350 nm": 4.8}, "mean_interband_ε2_from_800_to_2500_nm": 35}, "structure": {"cell": {"a": 5.49, "c": 3.979}, "sites": [["Y", "1a", 0, 0, 0], ["Pt", "3g", 0.5, 0, 0.5], ["Zn", "2c", "1/3", "2/3", 0]], "relaxed_in": "r²SCAN", "starting_structure": "a calculated one from the Open Quantum Materials Database"}, "ground_state": {"method": "r²SCAN", "program": "dft", "energy_above_hull_meV_per_atom": 54, "magnetic_order": "none"}, "notes_on_the_results": {"notes": ["The free electrons' plasma energy is 5.00 eV (3.7 across c and 6.9 along c). The plasmon is given for light polarised along c, where the crystal conducts best. That polarisation's ε₁ first rises through zero at 3.67 eV, but with an ε₂ of 5.5 that is too damped to count as a plasmon. The lowest zero that is sharp, or has little loss, is the plasmon at 12.58 eV.", "Up to 8 eV, the mean ε₂ of the transitions between bands has local peaks of 20 at 2.0 eV and 6.5 at 5.7 eV. For light polarised along c, the ε₂ of the transitions between bands is already over 1 at 0.3 eV, the lowest energy that is looked at, so no onset is given. A clear window, in which it stays under 1 just above the plasmon, is looked for only where the plasmon lies under 5 eV.", "At 633 nm, by axis, ε is 1.3 + 24i across c and −4.2 + 12i along c. Depending on the polarisation, it reflects 56% across c and 54% along c, a contrast of 2 points.", "The absorption of a small sphere of it in water has no strong, clear peak between 0.5 and 5 eV, but rises to 63 μm² per μm³ by 5 eV. The sphere's plasmon needs ε₁ near −3.5 and a small ε₂.", "From 4.02 eV to 6.39 eV, ε₁ is negative for one polarisation and positive for another, and that is the widest of several such stretches. But to count as hyperbolic it has to be larger in size than ε₂ in both, and no such range is 0.05 eV wide. Within that stretch it comes nearest at 5.28 eV, where ε is 1.7 + 5.8i across c and −1.4 + 4.4i along c.", "The remaining notes are on the crystal's structure and ground state.", "Another structure of this formula, one built by analogy with a form of YPt₃Al₂, in space group P6_3/mmc, lies 39 meV per atom below the crystal."]}, "run_times": {"this_property": ["r²SCAN single point with independent-particle optics (6 atoms, 704 k-points, 99 bands, k·p interpolation between the k-points): 46 s on 4 vCPUs (AMD EPYC)."]}}